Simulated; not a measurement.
{"formula": "MgCd3Te4", "space_group": "P-43m", "property": "point defect", "of": {"defect": "Cd on Mg's site"}, "method": {"name": "DD-RSH-CAM supercell at one k-point, with the atoms held where r²SCAN+rVV10 left them after a search in PBEsol, and corrected for its size", "program": "VASP 6.6.1, with our DFT code for the band gap and the permittivities, and pydefect 0.10.1 for the correction", "known_error": "This sort of defect wasn't checked systematically, but donors' levels deeper than 0.1 eV were 0.4 eV from measured ones on average, and anion vacancies' 0.2 eV."}, "notes": ["Charges from +2 to −2 were calculated, in a supercell of 48 atoms whose images lie 11.3 Å apart. There, at one mean-value k-point, away from Γ, VASP relaxed 14 defect structures with PBEsol, and then, with r²SCAN+rVV10, the best at each charge that the defect held. A relaxation stops, often at its first step in the second functional, once it is predicted to gain under 4 meV more in the first or 8 meV in the second, and that gain is counted. One that runs out of steps may have up to 50 meV left. The size correction (after Kumagai and Oba) uses a static permittivity of 9.5.", "An electron that might trap itself beside it wasn't sought. Only the nearest neighbours are listed, so longer bonds may be left out.", "The remaining notes are on the crystal's structure and ground state.", "The gap in r²SCAN+rVV10 is typically 20 to 30% too narrow, by our tests.", "With spin–orbit coupling a gap in r²SCAN+rVV10 is usually too narrow, so it needn't be nearer the real one than the gap without."], "structure": {"cell": {"a": 6.496}, "sites": [["Mg", "1a", 0, 0, 0], ["Cd", "3c", 0, 0.5, 0.5], ["Te", "4e", 0.2472, 0.2472, 0.2472]], "relaxed_in": "r²SCAN+rVV10", "starting_structure": "an ordered model of a disordered alloy, made by putting other elements into a structure from the Materials Project or the Crystallography Open Database and relaxing it with the learned potential PET-OMat"}, "values": {"host_band_gap_eV": 2.46, "stable_charges": [0], "transition_levels": []}, "ground_state": {"method": "r²SCAN+rVV10", "program": "our DFT code", "energy_above_hull_meV_per_atom": 2, "magnetic_order": "none"}, "repeats": [{"of": "the study of a defect in DD-RSH-CAM", "report": ["Our DFT code repeated one DD-RSH-CAM run for each charge that counts, on the structure that was picked from VASP's runs, with its own PAW files. Counting from the valence-band top, it has no level in the gap. VASP's values are in brackets. The gap, the step from the supercell's k-point to the true valence-band top and the permittivity weren't repeated. Our DFT code's orbitals weren't examined, so VASP's runs decide which states count.", "VASP finds no donor level, and the states that our DFT code repeated give none. VASP finds no acceptor level, and the states that our DFT code repeated give none."], "run_times": {"this_calculation": ["Our DFT code, DD-RSH-CAM single point, 3 runs (48 atoms, 1 k-point): from 6.8 min to 9.4 min (charged cell) on 16 vCPUs, summing to 24 min.", "pydefect, finite-size charge corrections: 2 s on 4 vCPUs (AMD EPYC).", "Our DFT code, r²SCAN+rVV10 single point with band energies (8 atoms, 5×5×5 k-mesh, bands at 26 k-points): 10 s on 4 vCPUs (AMD EPYC).", "Together these used 6.3 vCPU-hours."]}}], "notes_on_the_results": {"notes": ["VASP then ran DD-RSH-CAM on two of the defect's structures and on the perfect cell, with the atoms held. Those are the states that were stable in r²SCAN or might become so, and the hybrid hasn't tested any other charge. The valence-band top is the perfect cell's highest level, moved by r²SCAN's step from its k-point to the true top, and the gap of 2.5 eV is DD-RSH-CAM's by our DFT code. These values leave out spin–orbit coupling, which narrows the ground state's gap by 0.26 eV. DD-RSH-CAM's share of exact exchange falls from 100% at short range to 15% at long range, which is the inverse of the crystal's electronic permittivity, and is half way between at 0.4 Å.", "The defect is neutral at every Fermi level, with no level found in the gap. No positive state was found to be stable in the gap (though the crossing (+2/0) lies only 0.23 eV inside the valence band). No negative state was found to be stable in the gap.", "Counting from the valence-band top, the study from r²SCAN+rVV10's energies, in HSE06's gap of 2.0 eV, has no level in the gap.", "At a charge of 0, it has 4 Te at 2.83 Å, where Mg had 4 Te at 2.78 Å."]}, "run_times": {"this_property": ["Our DFT code, r²SCAN DFPT permittivity and Born charges with their ground state (8 atoms, 54 k-points, 54-point k-mesh for the density and further k-points of its own for the field's response): 72 s on 4 vCPUs (AMD EPYC).", "Our DFT code, RPA@r²SCAN dielectric matrix at one q-point with its ground state (8 atoms, 4 k-points, 1,144 empty bands, 150 eV screening cutoff): 18 s on 16 vCPUs (AMD EPYC).", "Our DFT code, DD-RSH-CAM single point (8 atoms, 32 k-points): 18 s on 16 vCPUs (AMD EPYC).", "Our DFT code, DD-RSH-CAM's screened stand-in single point with band energies (8 atoms, 32 k-points, bands at 1 k-point): 26 s on 16 vCPUs (AMD EPYC).", "Our DFT code, r²SCAN single point, 2 runs (8 atoms): 6 s (32 k-points) and 10 s (128 k-points) on 4 vCPUs (AMD EPYC).", "Our DFT code, r²SCAN single point with band energies, 3 runs (8 atoms): from 8 s (32 k-points, bands at 8 k-points) to 9 s (32 k-points, bands at 19 k-points) on 4 vCPUs (AMD EPYC), summing to 25 s.", "Our DFT code, HSE06 single point with band energies (8 atoms, 32 k-points, bands at 1 k-point): 18 s on 16 vCPUs (AMD EPYC).", "Our DFT code, r²SCAN DFPT Γ-point phonons, permittivity and Born charges with their ground state (8 atoms, 54 k-points, 54-point k-mesh for the density and further k-points of its own for the field's response): 40 s on 16 vCPUs (AMD EPYC).", "pydefect, finite-size charge corrections, 14 runs: 2 s each on 4 vCPUs, summing to 28 s.", "Its runs, timed or not, include those on the perfect crystal, and the semilocal search for the defect's structures."]}}